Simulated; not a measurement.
{"material": "P6₃/mmc V₂AlC(0001) on Fd-3m LiGa(111)", "family": "joints between two conductors", "design": {"substrate": "LiGa", "film": "V2AlC", "fit": 1}, "method": "One abrupt interface between two stoichiometric slabs in vacuum, at 0 K, with the film strained to the substrate. Indices are on the axes of each space group's standard setting. Each crystal was relaxed beforehand in r²SCAN+rVV10 in VASP. The learned potential PET-MAD ranked its faces and endings, and with D3 chose the arrangement, and but for magnetic metals and some other magnets set the film's thinning and inner displacements and each slab's far face, which DFT holds as they are. r²SCAN+rVV10 in our DFT code (PAW, 480 eV, dipole correction) relaxed up to 6 Å on each side of the interface, and the same atoms of each slab alone, for up to three pairs of endings. The values are those of the pair with the highest work of separation less the cost of its two cuts, which is the potential's less what the bare slabs gain in DFT.", "check_against_measurements": {"summary": "The works were compared with published values for 30 pairs. The 6 pairs of solid elements, whose values rest on estimated surface energies, were 0.27 J/m² off (root mean square), but the 24 of a metal on a carbide, nitride or boride, mostly measured as liquid drops and then raised by 28% (the median by which the solid metals' calculated surface energies exceed their liquids' measured surface tensions), were 1.3 J/m² too high on average, and their differences hardly beat predicting none (1.15 against 1.26 J/m²). The work functions of 41 faces, nearly all of elements, were 0.31 eV off, and 0.11 eV too low on average. Works between other compounds, and the distance, are unchecked. About a fifth of the library was added after this comparison: most of its magnets, ordered alloys and semimetals, every crystal of over 24 atoms, and those with Pr, Nd or a noble gas.", "properties": {"work of separation": {"bar": "missed, with an error in a change of 1.18 J/m², against a bar of 0.45 and 1.44 for predicting no change", "least_change_taken_as_resolved": "1.45 J/m²"}, "contact potential": {"bar": "missed, with an error in a change of 0.41 eV, against a bar of 0.30 and 0.82 for predicting no change", "least_change_taken_as_resolved": "0.45 eV"}}}, "warnings": ["Nothing tests how far the two crystals would react in time, or whether this interface could be grown. Other faces, endings or oxygen contents can give very different values."], "caution": "Some of these results are doubtful; see the notes after them.", "substrate": {"formula": "LiGa", "space_group": "Fd-3m", "lattice_lengths_A": [6.139, 6.139, 6.139], "face": "(111)", "cells_in_the_ending": 1, "outer_planes_before_relaxing": "Li, Ga at 0.9 Å, Ga at 1.8 Å, Li at 2.7 Å", "on_the_relaxed_bare_face": "each element's outermost atom lies at a depth of 0.0 Å for Li and 1.1 Å for Ga", "bare_work_function_eV": 3.15}, "film": {"formula": "V2AlC", "space_group": "P6_3/mmc", "lattice_lengths_A": [2.88, 2.88, 13.097], "face": "(0001)", "cells_in_the_ending": 1, "outer_planes_before_relaxing": "V, C at 1.1 Å, V at 2.3 Å", "on_the_relaxed_bare_face": "each element's outermost atom lies at a depth of 0.0 Å for V, 1.0 Å for C and 4.3 Å for Al", "note": "The lattice lengths are the unstrained crystal's, and the bare levels the strained film's.", "bare_work_function_eV": 4.89}, "fit": "9 cells of V₂AlC(0001) on 4 of LiGa(111), with [2-1-10] along [10-1], in 65.3 Å² and 136 atoms; the film is strained by +0.5% and +0.5% in the plane and −0.3% along its normal", "values": {"work_of_separation_J_per_m2": 2.38, "shortest_distance_across_A": 2.46, "contact_potential_eV": 1.75}, "standard_errors": {}, "definitions": {"work_of_separation_J_per_m2": "The energy to part the interface into two relaxed slabs, with the film still strained.", "shortest_distance_across_A": "The shortest distance between an atom of the substrate and one of the film.", "contact_potential_eV": "The film's work function less the substrate's, on the bare faces that join."}, "search": ["the learned potential PET-MAD, with D3's dispersion, relaxed 32 placings of 2 pairs of endings, and has a work of separation of 2.89 J/m² for this one", "LiGa ends, before relaxing and in one cell of its face, in Li, Ga at 0.9 Å, Ga at 1.8 Å, Li at 2.7 Å", "V₂AlC ends, before relaxing and in one cell of its face, in V, C at 1.1 Å, V at 2.3 Å"], "other_endings": [], "bonding": "shortest distance across 2.46 Å (V–Li, the film's atom first); contacts within 1.17 times their covalent radii and 0.7 Å of both atoms' shortest: V–Li 18.4 per nm² at 2.46–3.05 Å, V–Ga 23.0 per nm² at 2.56–3.12 Å", "structure": {"cell_A": [[8.682, 0.0, 0.0], [-4.341, 7.519, 0.0], [0.0, 0.0, 40.32]], "symbols": "Li Ga Ga Li Li Ga Ga Li Li Ga Ga Li Li Ga Ga Li Li Ga Ga Li Li Ga Ga Li Li Ga Ga Li Li Ga Ga Li Li Ga Ga Li Li Ga Ga Li Li Ga Ga Li Li Ga Ga Li Li Ga Ga Li Li Ga Ga Li Li Ga Ga Li Li Ga Ga Li Al V C V Al V C V Al V C V Al V C V Al V C V Al V C V Al V C V Al V C V Al V C V Al V C V Al V C V Al V C V Al V C V Al V C V Al V C V Al V C V Al V C V Al V C V", "substrate_atoms": 64, "positions_from_the_learned_potential_A": [[8.68, 0.0, 7.1], [2.17, 1.25, 8.15], [0.0, 2.5, 8.86], [4.34, 7.52, 9.84], [2.17, 1.25, 10.79], [-0.0, 2.5, 11.67], [0.0, 0.0, 12.56], [2.17, 1.25, 13.44], [-0.0, 2.51, 14.33], [0.0, 0.0, 15.21], [2.17, 1.25, 16.1], [-0.07, 2.49, 17.09], [0.19, 0.07, 17.77], [2.16, 1.26, 20.11], [-0.14, 2.62, 19.88], [2.17, 3.74, 20.13], [6.51, 3.76, 7.1], [-0.0, 5.01, 8.15], [-2.17, 6.26, 8.86], [6.51, 3.76, 9.84], [-0.0, 5.01, 10.79], [-2.17, 6.26, 11.67], [-2.17, 3.76, 12.56], [-0.0, 5.01, 13.44], [-2.17, 6.27, 14.33], [-2.17, 3.76, 15.21], [0.03, 5.02, 16.13], [-2.15, 6.22, 17.06], [6.47, 3.76, 17.74], [0.04, 5.05, 18.87], [-2.19, 6.13, 19.87], [4.3, 0.01, 20.15], [4.34, 0.0, 7.1], [6.51, 1.25, 8.15], [4.34, 2.5, 8.86], [-0.0, 7.52, 9.84], [6.51, 1.25, 10.79], [4.34, 2.5, 11.67], [4.34, 0.0, 12.56], [6.51, 1.25, 13.44], [4.34, 2.51, 14.33], [4.34, 0.0, 15.21], [6.5, 1.22, 16.13], [4.36, 2.56, 17.05], [4.17, 0.13, 17.78], [6.51, 1.22, 18.88], [4.46, 2.57, 19.86], [6.48, 3.77, 20.0], [2.17, 3.76, 7.1], [4.34, 5.01, 8.15], [2.17, 6.26, 8.86], [2.17, 3.76, 9.84], [4.34, 5.01, 10.79], [2.17, 6.26, 11.67], [2.17, 3.76, 12.56], [4.34, 5.01, 13.44], [2.17, 6.27, 14.33], [2.17, 3.76, 15.21], [4.32, 5.04, 16.13], [2.17, 6.26, 17.41], [2.15, 3.54, 17.77], [4.29, 5.04, 18.88], [2.18, 6.28, 20.11], [0.02, 0.06, 20.14], [3.6, 5.46, 33.22], [2.15, 4.62, 31.02], [2.15, 6.3, 29.9], [3.6, 5.46, 28.77], [2.15, 4.62, 26.63], [3.64, 5.42, 24.51], [2.16, 6.3, 23.51], [2.14, 4.7, 22.37], [-2.19, 5.46, 33.22], [5.04, 4.62, 31.02], [5.04, 6.3, 29.9], [-2.19, 5.46, 28.77], [5.04, 4.62, 26.63], [-2.19, 5.42, 24.42], [5.05, 6.28, 23.35], [5.01, 4.65, 22.13], [0.7, 5.46, 33.22], [-0.75, 4.62, 31.02], [-0.75, 6.3, 29.9], [0.7, 5.46, 28.77], [-0.75, 4.62, 26.63], [0.65, 5.44, 24.5], [-0.75, 6.29, 23.33], [-0.71, 4.65, 22.13], [5.04, 2.96, 33.22], [3.6, 2.12, 31.02], [3.59, 3.79, 29.9], [5.04, 2.95, 28.77], [3.59, 2.12, 26.63], [5.08, 2.98, 24.41], [3.61, 3.79, 23.33], [3.56, 2.1, 22.25], [-0.74, 2.96, 33.22], [6.49, 2.12, 31.02], [6.49, 3.79, 29.9], [-0.75, 2.95, 28.77], [6.49, 2.12, 26.63], [-0.79, 2.98, 24.41], [6.49, 3.79, 23.18], [6.49, 2.06, 22.13], [2.15, 2.96, 33.22], [0.7, 2.12, 31.02], [0.7, 3.79, 29.9], [2.15, 2.95, 28.77], [0.7, 2.12, 26.63], [2.15, 2.96, 24.49], [0.69, 3.79, 23.33], [0.74, 2.09, 22.25], [6.49, 0.45, 33.22], [0.7, 7.13, 31.02], [5.04, 1.28, 29.9], [6.49, 0.45, 28.77], [0.7, 7.13, 26.63], [6.49, 0.51, 24.51], [5.05, 1.3, 23.34], [0.78, 7.1, 22.39], [0.7, 0.45, 33.22], [3.6, 7.13, 31.02], [7.94, 1.28, 29.9], [0.7, 0.45, 28.77], [3.59, 7.13, 26.63], [0.7, 0.45, 24.49], [-0.74, 1.3, 23.34], [3.54, 7.1, 22.38], [3.6, 0.45, 33.22], [-2.19, 7.13, 31.02], [2.15, 1.28, 29.9], [3.6, 0.45, 28.77], [-2.19, 7.13, 26.63], [3.6, 0.44, 24.48], [2.15, 1.28, 23.41], [-2.2, 7.16, 22.25]], "relaxed_positions_A": [[8.68, 0.0, 7.1], [2.17, 1.25, 8.15], [0.0, 2.5, 8.86], [4.34, 7.52, 9.84], [2.17, 1.25, 10.79], [-0.0, 2.5, 11.67], [0.0, 0.0, 12.56], [2.17, 1.25, 13.44], [0.0, 2.51, 14.33], [0.0, 0.0, 15.21], [2.19, 1.24, 16.1], [-0.05, 2.51, 17.1], [0.2, 0.08, 17.81], [2.17, 1.26, 20.19], [-0.14, 2.61, 19.99], [2.17, 3.72, 20.18], [6.51, 3.76, 7.1], [-0.0, 5.01, 8.15], [-2.17, 6.26, 8.86], [6.51, 3.76, 9.84], [-0.0, 5.01, 10.79], [-2.17, 6.26, 11.67], [-2.17, 3.76, 12.56], [0.0, 5.01, 13.44], [-2.17, 6.27, 14.33], [-2.17, 3.76, 15.21], [0.05, 5.0, 16.13], [-2.15, 6.2, 17.08], [6.5, 3.76, 17.76], [0.03, 5.06, 18.93], [-2.18, 6.12, 19.95], [4.3, 0.01, 20.19], [4.34, 0.0, 7.1], [6.51, 1.25, 8.15], [4.34, 2.5, 8.86], [-0.0, 7.52, 9.84], [6.51, 1.25, 10.79], [4.34, 2.5, 11.67], [4.34, 0.0, 12.56], [6.51, 1.25, 13.44], [4.34, 2.51, 14.33], [4.34, 0.0, 15.21], [6.53, 1.21, 16.13], [4.39, 2.54, 17.07], [4.15, 0.13, 17.82], [6.5, 1.21, 18.93], [4.48, 2.58, 19.94], [6.5, 3.77, 20.08], [2.17, 3.76, 7.1], [4.34, 5.01, 8.15], [2.17, 6.26, 8.86], [2.17, 3.76, 9.84], [4.34, 5.01, 10.79], [2.17, 6.26, 11.67], [2.17, 3.76, 12.56], [4.34, 5.01, 13.44], [2.17, 6.27, 14.33], [2.17, 3.76, 15.21], [4.34, 5.02, 16.12], [2.17, 6.26, 17.41], [2.16, 3.53, 17.82], [4.29, 5.04, 18.93], [2.2, 6.26, 20.15], [0.04, 0.06, 20.18], [3.63, 5.44, 33.28], [2.18, 4.61, 31.07], [2.18, 6.28, 29.96], [3.63, 5.44, 28.83], [2.18, 4.6, 26.69], [3.66, 5.42, 24.57], [2.18, 6.27, 23.59], [2.18, 4.69, 22.45], [-2.16, 5.44, 33.28], [5.08, 4.61, 31.07], [5.08, 6.28, 29.96], [-2.16, 5.44, 28.83], [5.08, 4.6, 26.69], [-2.16, 5.42, 24.48], [5.08, 6.27, 23.39], [5.05, 4.62, 22.22], [0.74, 5.44, 33.28], [-0.71, 4.61, 31.07], [-0.71, 6.28, 29.96], [0.74, 5.44, 28.83], [-0.71, 4.6, 26.69], [0.68, 5.42, 24.58], [-0.71, 6.27, 23.39], [-0.68, 4.62, 22.21], [5.08, 2.94, 33.28], [3.63, 2.1, 31.07], [3.63, 3.77, 29.96], [5.08, 2.94, 28.83], [3.63, 2.1, 26.69], [5.09, 2.95, 24.48], [3.63, 3.77, 23.38], [3.59, 2.08, 22.31], [-0.71, 2.94, 33.28], [6.52, 2.1, 31.07], [6.52, 3.77, 29.96], [-0.71, 2.94, 28.83], [6.52, 2.1, 26.69], [-0.75, 2.95, 24.48], [6.52, 3.77, 23.27], [6.53, 2.06, 22.22], [2.18, 2.94, 33.28], [0.74, 2.1, 31.07], [0.74, 3.77, 29.96], [2.18, 2.94, 28.83], [0.74, 2.1, 26.69], [2.18, 2.93, 24.54], [0.72, 3.77, 23.39], [0.77, 2.08, 22.32], [6.52, 0.43, 33.28], [0.74, 7.11, 31.07], [5.08, 1.27, 29.96], [6.52, 0.43, 28.83], [0.74, 7.11, 26.69], [6.51, 0.48, 24.57], [5.08, 1.27, 23.39], [0.82, 7.06, 22.45], [0.74, 0.43, 33.28], [3.63, 7.11, 31.07], [7.97, 1.27, 29.96], [0.74, 0.43, 28.83], [3.63, 7.11, 26.69], [0.73, 0.43, 24.54], [-0.72, 1.27, 23.4], [3.55, 7.07, 22.45], [3.63, 0.43, 33.28], [-2.16, 7.11, 31.07], [2.18, 1.27, 29.96], [3.63, 0.43, 28.83], [-2.16, 7.11, 26.69], [3.62, 0.43, 24.54], [2.18, 1.26, 23.46], [-2.16, 7.15, 22.31]], "largest_force_eV_per_A": 0.059}, "notes_on_the_results": {"warnings": ["The joined cell has rearranged, moving an atom of Ga in LiGa by 1.4 Å, and another search could end elsewhere."]}, "run_times": ["structure search with the learned potential PET-MAD and D3 (136 atoms): 107 s on 16 vCPUs (Intel Xeon).", "r²SCAN+rVV10 relaxation of a slab in our DFT code, 3 runs (64 to 136 atoms): 42 to 227 s each on 16 vCPUs (AMD EPYC).", "r²SCAN+rVV10 single point of a slab in our DFT code, 3 runs (64 to 136 atoms): 27 to 176 s each on 16 vCPUs (AMD EPYC)."]}